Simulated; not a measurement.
{"formula": "LiSc2Cl6", "space_group": "R3", "property": "refractive index and optical absorption", "method": {"name": "r²SCAN by independent particles, moved to HSE06's gap, without excitons, local fields, phonons or spin–orbit coupling", "program": "dft", "known_error": "We have no test on magnets, and in our tests on 54 other crystals with direct gaps over 1.2 eV, it missed the refractive index measured below the gap by 3% on average."}, "notes": ["In a magnet one shift for all transitions is crude, and those within an ion's own shell, which colour many such crystals, are missing.", "The onsets share the error of HSE06's gap. We have no test on such magnets, and in our tests on 44 magnetic insulators of 3d metals HSE06 missed the measured gap by 0.7 eV on average.", "Coordinates of k are in the reciprocal axes of the conventional cell.", "The remaining notes are on the crystal's structure and ground state.", "r²SCAN can choose the wrong magnetic order, or give one to a crystal that really has none."], "caution": "The crystal's structure or ground state is in some doubt; see the notes after the results.", "values": {"refractive_index_at_long_wavelengths": 1.97, "electronic_permittivity": 3.91, "refractive_index_at_589_nm": 2.34, "refractive_index_at_589_nm_by_polarisation": {"across c": 1.92, "along c": 3.16}, "birefringence_at_long_wavelengths": 0.422, "birefringence_at_589_nm": 1.244, "abbe_number": null, "onset_of_direct_absorption_at_1_per_μm_eV": 1.78, "onset_above_band_gap_eV": 0.0, "onset_of_direct_absorption_at_10_per_μm_eV": 2.09, "direct_absorption_at_589_nm_per_μm": 10, "efficiency_of_an_ideal_solar_cell_0.5_μm_thick_by_direct_absorption_percent": 25.5}, "structure": {"cell": {"a": 6.416, "c": 17.516}, "sites": [["Li", "3a", 0, 0, 0], ["Sc", "3a", 0, 0, 0.329], ["Sc", "3a", 0, 0, 0.5012], ["Cl", "9b", -0.0028, 0.3336, 0.2497], ["Cl", "9b", 0.0236, 0.6788, 0.081]], "relaxed_in": "r²SCAN", "starting_structure": "a calculated one from the Alexandria database"}, "ground_state": {"method": "r²SCAN", "program": "dft", "energy_above_hull_meV_per_atom": 0, "magnetic_order": "ferromagnetic", "kind_of_order_is_decided_in_this_method": false}, "notes_on_the_results": {"notes": ["Every transition is moved up by 0.72 eV, which makes the least direct gap 1.78 eV, as in HSE06. That is also its band gap.", "The transition across r²SCAN's least direct gap, at a point near k = (0.31, −0.3, 1.48), is weak: its Kane energy 2|p|²/m is 0.07 eV, as a mean over polarisations (0.01 across c and 0.19 along c). No transition at that point up to 3.0 eV higher has a mean Kane energy of 1 eV.", "The polarisations' onsets lie close together: their spread, from where one reaches 1 per μm to where all do, is 0.06 eV.", "Up to 9 eV, the mean ε₂, smoothed by 0.1 eV, has peaks of 2.8 at 2.2 eV, 2.8 at 2.6 eV, 3.6 at 6.1 eV and 3.7 at 7.9 eV.", "Light of 589 nm lies above the direct gap, so the index there is the real part of a complex one, which we haven't tested and which can change fast with the wavelength. The mean index doesn't rise from 656 nm to 486, where it is 2.23 and 2.09, so it has no Abbe number.", "The mean indices, the absorption, its onsets and the efficiency are from n and k averaged over the three principal polarisations, whose permittivities are the eigenvalues of the complex tensor. The electronic permittivity is the mean of those eigenvalues in the static limit, and so needn't be the mean index squared. At 589 nm the three polarisations have indices of 1.92, 1.92 and 3.16, and coefficients 4πk/λ of 1.6, 1.6 and 28 per μm. Where the polarisations differ much, a real film or powder can be far from their mean, depending on its grains' size and orientation.", "Sunlight (AM1.5G) offers 20.2 mA/cm² above the band gap of 1.78 eV, of which a film 500 nm thick on a mirror, with no reflection at its front, absorbs 18.7. With only the radiative loss of a perfect absorber with that gap, a film's efficiency would be 25.5%.", "At photon energies where a polarisation has a negative ε₁ and an ε₂ under 0.05, it reflects light and hardly absorbs it, so its k counts as zero in the absorption, the onsets and the efficiency.", "The remaining notes are on the crystal's structure and ground state.", "The magnetic order is undecided, since the lowest states are too close to rank with confidence.", "The gap depends on the order: in r²SCAN and on the same k-points, another state, with opposed spins and no net moment, has a gap that is 0.07 eV wider.", "Without a U, the gap in r²SCAN of a compound with moments on an open d shell can be several times too narrow."]}, "run_times": {"this_property": ["HSE06 single point with band energies (9 atoms, 50 k-points, bands at 6 k-points, spin-polarised): 1.8 min on 16 vCPUs (Intel Xeon).", "r²SCAN single point with independent-particle optics (9 atoms, 6×6×6 k-mesh, 84 bands, k·p interpolation between the k-points, spin-polarised): 2.6 min on 4 vCPUs (Intel Xeon).", "r²SCAN single point with independent-particle optics (9 atoms, 6×6×6 k-mesh, 1 k-point for the optics, 24 empty bands, spin-polarised): 39 s on 16 vCPUs (Intel Xeon).", "Together these used 49 vCPU-minutes."]}}